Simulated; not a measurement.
{"formula": "NaTlIn2I8", "space_group": "I-4m2", "property": "orbital make-up of the electronic states", "method": {"name": "r²SCAN+rVV10, with Löwdin's projections of the states", "program": "our DFT code", "known_error": "In our tests on 61 crystals, our DFT code and VASP agreed within 0.05 eV on a centre and 1 point on a share nine times in ten, but another choice of orbitals often changes a share by 10 to 60% of itself, and typically moves a centre by 0.1 eV, or by 0.3 for an early metal's d and 0.7 for a metal's p."}, "notes": ["Our DFT code projects the states on free atoms' orbitals, made orthogonal by Löwdin's method, and our own script averages over energy, so counts and shares are approximate.", "A shell's centre is the mean energy of the middle 80% of its filled states, over all its element's atoms, and its marks are the means around their 10% and 90% points. Its count includes its share of the bonds, so a formally empty shell has one too.", "Energies are from the valence-band top, and states are counted down to −17 eV. A shell may have gaps between its marks, so its centre is a mean and needn't be a level. Weight in a distant band can pull a mark far out, and the centre too.", "The shares of the highest filled and the lowest empty state are means over any states that are degenerate with them. Those within 0.3 eV can differ, since a flatter band nearby can outweigh that state.", "The rest of the states lies in shells that aren't named, such as most elements' outer s, or in no orbital, as between the atoms. Most metals' empty p shells aren't projected on, so their neighbours' counts and shares take in part of that weight.", "These states are calculated without spin–orbit coupling, which would split I 5p, In 5p and Tl 6p.", "The remaining notes are on the crystal's structure and ground state.", "Without spin–orbit coupling, the gap in r²SCAN+rVV10 of a halide of Tl or Pb is typically about 10% too narrow.", "With spin–orbit coupling a gap in r²SCAN+rVV10 is usually too narrow, so it needn't be nearer the real one than the gap without."], "structure": {"cell": {"a": 10.947, "c": 9.338}, "sites": [["Na", "2a", 0, 0, 0], ["Tl", "2c", 0, 0.5, 0.25], ["In", "2b", 0, 0, 0.5], ["In", "2d", 0, 0.5, 0.75], ["I", "8i", 0.1903, 0, 0.6881], ["I", "8i", 0.3045, 0, 0.0685]], "relaxed_in": "r²SCAN+rVV10", "starting_structure": "a calculated one from the Alexandria database"}, "values": {"filled_shells": {"Tl 6s": {"electrons_per_atom": 2.0, "centre_eV": -3.65, "lower_mark_eV": -5.1, "upper_mark_eV": -0.3}, "Tl 6p": {"electrons_per_atom": 1.0, "centre_eV": null, "lower_mark_eV": null, "upper_mark_eV": -0.8}, "In 5s": {"electrons_per_atom": 1.0, "centre_eV": -5.73, "lower_mark_eV": -11.9, "upper_mark_eV": -3.9}, "In 5p": {"electrons_per_atom": 1.6, "centre_eV": null, "lower_mark_eV": null, "upper_mark_eV": -1.3}, "I 5p": {"electrons_per_atom": 5.3, "centre_eV": -1.13, "lower_mark_eV": -3.1, "upper_mark_eV": -0.3}}, "shares_within_0.3_eV_of_the_valence_band_top_percent": {"I 5p": 93, "Tl 6s": 6, "the rest": 1}, "shares_within_0.3_eV_of_the_conduction_band_bottom_percent": {"In 5s": 39, "I 5p": 39, "Tl 6p": 8, "In 5p": 2, "the rest": 12}, "shares_of_the_highest_filled_state_percent": {"I 5p": 83, "Tl 6s": 16, "the rest": 1}, "shares_of_the_lowest_empty_state_percent": {"In 5s": 41, "I 5p": 38, "Tl 6s": 1, "the rest": 20}}, "ground_state": {"method": "r²SCAN+rVV10", "program": "our DFT code", "energy_above_hull_meV_per_atom": 68, "magnetic_order": "none"}, "notes_on_the_results": {"notes": ["Part of Tl 6p lies far down, among the s bands, which pull its lower mark down to −11.6 eV, and can pull its centre too, which comes out at −3.50 eV, so neither is given as a value.", "Part of In 5p lies far down, among the s bands, which pull its lower mark down to −11.5 eV, and can pull its centre too, which comes out at −4.57 eV, so neither is given as a value."]}, "run_times": {"this_property": ["Our DFT code, r²SCAN+rVV10 single point with density of states (12 atoms, 4×4×4 k-mesh, 8×8×8 k-mesh for the density of states): 90 s on 16 vCPUs (Intel Xeon)."]}}